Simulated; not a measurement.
{"formula": "Mg4Cu", "space_group": "I4/m", "property": "electric field gradients and quadrupole couplings", "method": {"name": "r²SCAN", "program": "dft", "known_error": "In our tests on 74 crystals, 83 quadrupole couplings of various elements lay typically 10% from the measured ones, and within 25% four times in five, though small ones can be far off."}, "notes": ["The gradients are for atoms at rest. Vzz is the tensor's principal value of largest size. A coupling is the size of eQVzz/h, for the isotope's tabulated quadrupole moment Q (Stone, IAEA, INDC(NDS)-0833, 2021)."], "caution": "Some of these results are doubtful; see the notes after them.", "values": {"sites": {"Mg": {"Vzz_1e21_V_per_m2": 0.58, "asymmetry": 0.05, "isotope": "25Mg", "quadrupole_coupling_size_MHz": 2.81, "highest_NQR_line_MHz": 0.842}, "Cu": {"Vzz_1e21_V_per_m2": -0.67, "asymmetry": 0.0, "Vzz_axis": "along c", "isotope": "63Cu", "quadrupole_coupling_size_MHz": 3.57, "highest_NQR_line_MHz": 1.79}}}, "structure": {"cell": {"a": 7.815, "c": 3.184}, "sites": [["Mg", "8h", 0.229, 0.4219, 0], ["Cu", "2a", 0, 0, 0]], "relaxed_in": "r²SCAN", "starting_structure": "a calculated one from the Alexandria database"}, "ground_state": {"method": "r²SCAN", "program": "dft", "energy_above_hull_meV_per_atom": 44, "magnetic_order": "none"}, "notes_on_the_results": {"notes": ["At Cu, a coarser mesh of k-points changes the gradient by 6%.", "By Löwdin's projections, Cu's d orbitals hold 9.87 electrons, and dxy + dx²−y² − (dxz + dyz)/2 − dz² is 0.00, with z along the axis of Vzz. These counts move charge from anions to cations, so they compare only between sites with like neighbours, and to about 0.03 electron. A positive imbalance makes Vzz more positive, but uneven p orbitals, which aren't counted, often outweigh it.", "At Mg, a coarser mesh of k-points may change the gradient by up to a quarter, or by 0.04 × 10²¹ V/m² where it is small."]}, "run_times": {"this_property": ["r²SCAN single point with electric field gradients (5 atoms, 3,993 k-points): 10 s on 16 vCPUs (AMD EPYC).", "r²SCAN single point with electric field gradients (5 atoms, 2,187 k-points): 22 s on 4 vCPUs (AMD EPYC).", "r²SCAN single point (5 atoms, 1,029 k-points): 14 s on 4 vCPUs (AMD EPYC).", "Together these used 5.1 vCPU-minutes."]}}